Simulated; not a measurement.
{"series": "Grain boundaries in Ti (hcp): twins by 180° about the boundary's normal", "what_changes": "the plane", "about": "These values are gathered from the members' own records, and the series may have further members that aren't given here. A pair of members is compared in the methods that have both. The methods disagree on it if two put it in opposite orders, each by more than any stated margin, and it's otherwise too close to tell if one is within that margin. Signs are counted likewise. A percentage is null where the mean size is within the margin. Agreement between methods doesn't show that they're right.", "quantities": [{"quantity": "the boundary's energy, in J/m²", "methods_and_checks": ["DFT at 0 K in the DFT code, on the lowest form that a search with potentials found, but for any that was set aside. r²SCAN relaxed it, and PBEsol and RPBE are single points, scaled to their own bulk volumes. The parted faces keep the boundary's repeat, with no larger reconstruction, and may keep part of the boundary. This sort missed its lab check, of clean boundaries in metals. The median of three of our higher-energy boundaries stood for a polycrystal. The energies were measured hot, and ours are at 0 K. Works of separation are unchecked."], "members": [{"member": "(10-11)[1-210] symmetric tilt boundary", "note": "In our r²SCAN single points the ω phase lies about 15 meV an atom below hcp, so an ω-like core would be favoured.", "r²SCAN": 0.133, "PBEsol": 0.124, "RPBE": 0.132}, {"member": "(10-12)[1-210] symmetric tilt boundary", "note": "In our r²SCAN single points the ω phase lies about 15 meV an atom below hcp, so an ω-like core would be favoured.", "r²SCAN": 0.379, "PBEsol": 0.339, "RPBE": 0.332}, {"member": "(11-21)[1-100] symmetric tilt boundary", "note": "In our r²SCAN single points the ω phase lies about 15 meV an atom below hcp, so an ω-like core would be favoured. Few or none of the search's random starts led straight to this form, so a lower one may well exist. The grains are distorted even in their middles (an atom's neighbours lie up to 0.14 Å from their places), so the two boundaries interact. ", "r²SCAN": 0.288, "PBEsol": 0.273, "RPBE": 0.292}, {"member": "(11-22)[1-100] symmetric tilt boundary", "note": "In our r²SCAN single points the ω phase lies about 15 meV an atom below hcp, so an ω-like core would be favoured. With all its atoms free, the cleaved cell's thin grains or its second boundary changed, and r²SCAN's work of separation was 3.97 J/m². So the half of it around that boundary was held, which can leave the work a few per cent high. The grains are distorted even in their middles (an atom's neighbours lie up to 0.21 Å from their places), so the two boundaries interact. 82% of the cell's atoms fit neither grain, so this is a wide layer, perhaps of another phase, whose energy needn't be a sharp boundary's and may depend on the cell.", "r²SCAN": 0.128, "PBEsol": 0.137, "RPBE": 0.202}, {"member": "(20-21)[1-210] symmetric tilt boundary", "note": "In our r²SCAN single points the ω phase lies about 15 meV an atom below hcp, so an ω-like core would be favoured.", "r²SCAN": 0.504, "PBEsol": 0.424, "RPBE": 0.445}, {"member": "(11-23)[1-100] symmetric tilt boundary", "note": "In our r²SCAN single points the ω phase lies about 15 meV an atom below hcp, so an ω-like core would be favoured. With all its atoms free, the cleaved cell's thin grains or its second boundary changed, and r²SCAN's work of separation was 3.12 J/m². So the half of it around that boundary was held, which can leave the work a few per cent high. The grains are distorted even in their middles (an atom's neighbours lie up to 0.22 Å from their places), so the two boundaries interact. 60% of the cell's atoms fit neither grain, so this is a wide layer, perhaps of another phase, whose energy needn't be a sharp boundary's and may depend on the cell.", "r²SCAN": 0.694, "PBEsol": 0.677, "RPBE": 0.683}, {"member": "(10-14)[1-210] symmetric tilt boundary", "note": "In our r²SCAN single points the ω phase lies about 15 meV an atom below hcp, so an ω-like core would be favoured. With all its atoms free, the cleaved cell's thin grains or its second boundary changed, and r²SCAN's work of separation was 3.15 J/m². So the half of it around that boundary was held, which can leave the work a few per cent high. The grains are distorted even in their middles (an atom's neighbours lie up to 0.14 Å from their places), so the two boundaries interact. ", "r²SCAN": 0.785, "PBEsol": 0.736, "RPBE": 0.71}, {"member": "(20-23)[1-210] symmetric tilt boundary", "note": "In our r²SCAN single points the ω phase lies about 15 meV an atom below hcp, so an ω-like core would be favoured.", "r²SCAN": 0.677, "PBEsol": 0.635, "RPBE": 0.626}, {"member": "Σ7 (21-30)[0001] symmetric tilt boundary", "note": "In our r²SCAN single points the ω phase lies about 15 meV an atom below hcp, so an ω-like core would be favoured. Few or none of the search's random starts led straight to this form, so a lower one may well exist. With all its atoms free, the cleaved cell's thin grains or its second boundary changed, and r²SCAN's work of separation was 3.14 J/m². So the half of it around that boundary was held, which can leave the work a few per cent high. The grains are distorted even in their middles (an atom's neighbours lie up to 0.18 Å from their places), so the two boundaries interact. 59% of the cell's atoms fit neither grain, so this is a wide layer, perhaps of another phase, whose energy needn't be a sharp boundary's and may depend on the cell.", "r²SCAN": 0.486, "PBEsol": 0.517, "RPBE": 0.553}, {"member": "(21-31) twin boundary", "note": "In our r²SCAN single points the ω phase lies about 15 meV an atom below hcp, so an ω-like core would be favoured. The grains are distorted even in their middles (an atom's neighbours lie up to 0.22 Å from their places), so the two boundaries interact. 53% of the cell's atoms fit neither grain, so this is a wide layer, perhaps of another phase, whose energy needn't be a sharp boundary's and may depend on the cell.", "r²SCAN": 0.654, "PBEsol": 0.621, "RPBE": 0.645}, {"member": "(11-24)[1-100] symmetric tilt boundary", "note": "In our r²SCAN single points the ω phase lies about 15 meV an atom below hcp, so an ω-like core would be favoured. With all its atoms free, the cleaved cell's thin grains or its second boundary changed, and r²SCAN's work of separation was 3.32 J/m². So the half of it around that boundary was held, which can leave the work a few per cent high. The grains are distorted even in their middles (an atom's neighbours lie up to 0.14 Å from their places), so the two boundaries interact. 62% of the cell's atoms fit neither grain, so this is a wide layer, perhaps of another phase, whose energy needn't be a sharp boundary's and may depend on the cell.", "r²SCAN": 0.407, "PBEsol": 0.41, "RPBE": 0.436}, {"member": "(21-32) twin boundary", "note": "In our r²SCAN single points the ω phase lies about 15 meV an atom below hcp, so an ω-like core would be favoured. The grains are distorted even in their middles (an atom's neighbours lie up to 0.14 Å from their places), so the two boundaries interact. ", "r²SCAN": 0.784, "PBEsol": 0.729, "RPBE": 0.744}, {"member": "(30-31)[1-210] symmetric tilt boundary", "note": "In our r²SCAN single points the ω phase lies about 15 meV an atom below hcp, so an ω-like core would be favoured. The grains are distorted even in their middles (an atom's neighbours lie up to 0.13 Å from their places), so the two boundaries interact. ", "r²SCAN": 0.61, "PBEsol": 0.586, "RPBE": 0.589}, {"member": "(21-33) twin boundary", "note": "In our r²SCAN single points the ω phase lies about 15 meV an atom below hcp, so an ω-like core would be favoured. Few or none of the search's random starts led straight to this form, so a lower one may well exist. The grains are distorted even in their middles (an atom's neighbours lie up to 0.19 Å from their places), so the two boundaries interact. 60% of the cell's atoms fit neither grain, so this is a wide layer, perhaps of another phase, whose energy needn't be a sharp boundary's and may depend on the cell.", "r²SCAN": 0.747, "PBEsol": 0.711, "RPBE": 0.738}, {"member": "(30-32)[1-210] symmetric tilt boundary", "note": "In our r²SCAN single points the ω phase lies about 15 meV an atom below hcp, so an ω-like core would be favoured. The grains are distorted even in their middles (an atom's neighbours lie up to 0.15 Å from their places), so the two boundaries interact. ", "r²SCAN": 0.626, "PBEsol": 0.59, "RPBE": 0.585}, {"member": "(21-34) twin boundary", "note": "In our r²SCAN single points the ω phase lies about 15 meV an atom below hcp, so an ω-like core would be favoured. 53% of the cell's atoms fit neither grain, so this is a wide layer, perhaps of another phase, whose energy needn't be a sharp boundary's and may depend on the cell.", "r²SCAN": 0.786, "PBEsol": 0.719, "RPBE": 0.739}, {"member": "(22-41)[1-100] symmetric tilt boundary", "note": "In our r²SCAN single points the ω phase lies about 15 meV an atom below hcp, so an ω-like core would be favoured. With all its atoms free, the cleaved cell's thin grains or its second boundary changed, and r²SCAN's work of separation was 2.80 J/m². So the half of it around that boundary was held, which can leave the work a few per cent high. The grains are distorted even in their middles (an atom's neighbours lie up to 0.15 Å from their places), so the two boundaries interact. ", "r²SCAN": 0.636, "PBEsol": 0.586, "RPBE": 0.586}, {"member": "Σ13 (31-40)[0001] symmetric tilt boundary", "note": "In our r²SCAN single points the ω phase lies about 15 meV an atom below hcp, so an ω-like core would be favoured. Few or none of the search's random starts led straight to this form, so a lower one may well exist. With all its atoms free, the cleaved cell's thin grains or its second boundary changed, and r²SCAN's work of separation was 3.41 J/m². So the half of it around that boundary was held, which can leave the work a few per cent high. 53% of the cell's atoms fit neither grain, so this is a wide layer, perhaps of another phase, whose energy needn't be a sharp boundary's and may depend on the cell.", "r²SCAN": 0.522, "PBEsol": 0.528, "RPBE": 0.562}, {"member": "(31-41) twin boundary", "note": "In our r²SCAN single points the ω phase lies about 15 meV an atom below hcp, so an ω-like core would be favoured. With all its atoms free, the cleaved cell's thin grains or its second boundary changed, and r²SCAN's work of separation was 3.62 J/m². So the half of it around that boundary was held, which can leave the work a few per cent high. The grains are distorted even in their middles (an atom's neighbours lie up to 0.21 Å from their places), so the two boundaries interact. 63% of the cell's atoms fit neither grain, so this is a wide layer, perhaps of another phase, whose energy needn't be a sharp boundary's and may depend on the cell.", "r²SCAN": 0.569, "PBEsol": 0.554, "RPBE": 0.579}, {"member": "(30-34)[1-210] symmetric tilt boundary", "note": "In our r²SCAN single points the ω phase lies about 15 meV an atom below hcp, so an ω-like core would be favoured.", "r²SCAN": 0.67, "PBEsol": 0.62, "RPBE": 0.62}, {"member": "(31-42) twin boundary", "note": "In our r²SCAN single points the ω phase lies about 15 meV an atom below hcp, so an ω-like core would be favoured. The grains are distorted even in their middles (an atom's neighbours lie up to 0.25 Å from their places), so the two boundaries interact. 52% of the cell's atoms fit neither grain, so this is a wide layer, perhaps of another phase, whose energy needn't be a sharp boundary's and may depend on the cell.", "r²SCAN": 0.703, "PBEsol": 0.664, "RPBE": 0.68}, {"member": "(22-43)[1-100] symmetric tilt boundary", "note": "In our r²SCAN single points the ω phase lies about 15 meV an atom below hcp, so an ω-like core would be favoured. 63% of the cell's atoms fit neither grain, so this is a wide layer, perhaps of another phase, whose energy needn't be a sharp boundary's and may depend on the cell.", "r²SCAN": 0.655, "PBEsol": 0.649, "RPBE": 0.643}, {"member": "(31-43) twin boundary", "note": "In our r²SCAN single points the ω phase lies about 15 meV an atom below hcp, so an ω-like core would be favoured. The grains are distorted even in their middles (an atom's neighbours lie up to 0.16 Å from their places), so the two boundaries interact. 60% of the cell's atoms fit neither grain, so this is a wide layer, perhaps of another phase, whose energy needn't be a sharp boundary's and may depend on the cell.", "r²SCAN": 0.69, "PBEsol": 0.671, "RPBE": 0.686}, {"member": "(31-44) twin boundary", "note": "In our r²SCAN single points the ω phase lies about 15 meV an atom below hcp, so an ω-like core would be favoured. The grains are distorted even in their middles (an atom's neighbours lie up to 0.13 Å from their places), so the two boundaries interact. ", "r²SCAN": 0.816, "PBEsol": 0.762, "RPBE": 0.77}], "agreement": {"margin": 0.02, "all methods": {"on_each_member's_sign": {"agree": 24, "disagree": 0}, "on_each_pair's_order": {"agree": 243, "disagree": 1, "too_close_to_tell": 32}}, "PBEsol against r²SCAN": {"on_each_member's_sign": {"agree": 24, "disagree": 0}, "on_each_pair's_order": {"agree": 248, "disagree": 0, "too_close_to_tell": 28}, "mean_difference": -0.0286, "mean_absolute_difference_as_percent_of_the_mean_size": 5.6, "mean_absolute_difference_in_changes_between_members_as_percent_of_their_mean_size": 14.3}, "RPBE against r²SCAN": {"on_each_member's_sign": {"agree": 24, "disagree": 0}, "on_each_pair's_order": {"agree": 244, "disagree": 1, "too_close_to_tell": 31}, "mean_difference": -0.0155, "mean_absolute_difference_as_percent_of_the_mean_size": 5.9, "mean_absolute_difference_in_changes_between_members_as_percent_of_their_mean_size": 20.5}}}, {"quantity": "the work of separation, in J/m²", "methods_and_checks": ["DFT at 0 K in the DFT code, on the lowest form that a search with potentials found, but for any that was set aside. r²SCAN relaxed it, and PBEsol and RPBE are single points, scaled to their own bulk volumes. The parted faces keep the boundary's repeat, with no larger reconstruction, and may keep part of the boundary. This sort missed its lab check, of clean boundaries in metals. The median of three of our higher-energy boundaries stood for a polycrystal. The energies were measured hot, and ours are at 0 K. Works of separation are unchecked."], "members": [{"member": "(10-11)[1-210] symmetric tilt boundary", "note": "In our r²SCAN single points the ω phase lies about 15 meV an atom below hcp, so an ω-like core would be favoured.", "r²SCAN": 3.79, "PBEsol": 4.12, "RPBE": 3.41}, {"member": "(10-12)[1-210] symmetric tilt boundary", "note": "In our r²SCAN single points the ω phase lies about 15 meV an atom below hcp, so an ω-like core would be favoured.", "r²SCAN": 3.67, "PBEsol": 4.1, "RPBE": 3.34}, {"member": "(11-21)[1-100] symmetric tilt boundary", "note": "In our r²SCAN single points the ω phase lies about 15 meV an atom below hcp, so an ω-like core would be favoured. Few or none of the search's random starts led straight to this form, so a lower one may well exist. The grains are distorted even in their middles (an atom's neighbours lie up to 0.14 Å from their places), so the two boundaries interact. ", "r²SCAN": 3.92, "PBEsol": 4.19, "RPBE": 3.45}, {"member": "(11-22)[1-100] symmetric tilt boundary", "note": "In our r²SCAN single points the ω phase lies about 15 meV an atom below hcp, so an ω-like core would be favoured. With all its atoms free, the cleaved cell's thin grains or its second boundary changed, and r²SCAN's work of separation was 3.97 J/m². So the half of it around that boundary was held, which can leave the work a few per cent high. The grains are distorted even in their middles (an atom's neighbours lie up to 0.21 Å from their places), so the two boundaries interact. 82% of the cell's atoms fit neither grain, so this is a wide layer, perhaps of another phase, whose energy needn't be a sharp boundary's and may depend on the cell.", "r²SCAN": 4.15, "PBEsol": 4.45, "RPBE": 3.64}, {"member": "(20-21)[1-210] symmetric tilt boundary", "note": "In our r²SCAN single points the ω phase lies about 15 meV an atom below hcp, so an ω-like core would be favoured.", "r²SCAN": 3.65, "PBEsol": 4.03, "RPBE": 3.29}, {"member": "(11-23)[1-100] symmetric tilt boundary", "note": "In our r²SCAN single points the ω phase lies about 15 meV an atom below hcp, so an ω-like core would be favoured. With all its atoms free, the cleaved cell's thin grains or its second boundary changed, and r²SCAN's work of separation was 3.12 J/m². So the half of it around that boundary was held, which can leave the work a few per cent high. The grains are distorted even in their middles (an atom's neighbours lie up to 0.22 Å from their places), so the two boundaries interact. 60% of the cell's atoms fit neither grain, so this is a wide layer, perhaps of another phase, whose energy needn't be a sharp boundary's and may depend on the cell.", "r²SCAN": 3.63, "PBEsol": 4.0, "RPBE": 3.23}, {"member": "(10-14)[1-210] symmetric tilt boundary", "note": "In our r²SCAN single points the ω phase lies about 15 meV an atom below hcp, so an ω-like core would be favoured. With all its atoms free, the cleaved cell's thin grains or its second boundary changed, and r²SCAN's work of separation was 3.15 J/m². So the half of it around that boundary was held, which can leave the work a few per cent high. The grains are distorted even in their middles (an atom's neighbours lie up to 0.14 Å from their places), so the two boundaries interact. ", "r²SCAN": 3.54, "PBEsol": 3.94, "RPBE": 3.2}, {"member": "(20-23)[1-210] symmetric tilt boundary", "note": "In our r²SCAN single points the ω phase lies about 15 meV an atom below hcp, so an ω-like core would be favoured.", "r²SCAN": 3.26, "PBEsol": 3.7, "RPBE": 2.97}, {"member": "Σ7 (21-30)[0001] symmetric tilt boundary", "note": "In our r²SCAN single points the ω phase lies about 15 meV an atom below hcp, so an ω-like core would be favoured. Few or none of the search's random starts led straight to this form, so a lower one may well exist. With all its atoms free, the cleaved cell's thin grains or its second boundary changed, and r²SCAN's work of separation was 3.14 J/m². So the half of it around that boundary was held, which can leave the work a few per cent high. The grains are distorted even in their middles (an atom's neighbours lie up to 0.18 Å from their places), so the two boundaries interact. 59% of the cell's atoms fit neither grain, so this is a wide layer, perhaps of another phase, whose energy needn't be a sharp boundary's and may depend on the cell.", "r²SCAN": 3.62, "PBEsol": 3.96, "RPBE": 3.18}, {"member": "(21-31) twin boundary", "note": "In our r²SCAN single points the ω phase lies about 15 meV an atom below hcp, so an ω-like core would be favoured. The grains are distorted even in their middles (an atom's neighbours lie up to 0.22 Å from their places), so the two boundaries interact. 53% of the cell's atoms fit neither grain, so this is a wide layer, perhaps of another phase, whose energy needn't be a sharp boundary's and may depend on the cell.", "r²SCAN": 3.49, "PBEsol": 3.86, "RPBE": 3.1}, {"member": "(11-24)[1-100] symmetric tilt boundary", "note": "In our r²SCAN single points the ω phase lies about 15 meV an atom below hcp, so an ω-like core would be favoured. With all its atoms free, the cleaved cell's thin grains or its second boundary changed, and r²SCAN's work of separation was 3.32 J/m². So the half of it around that boundary was held, which can leave the work a few per cent high. The grains are distorted even in their middles (an atom's neighbours lie up to 0.14 Å from their places), so the two boundaries interact. 62% of the cell's atoms fit neither grain, so this is a wide layer, perhaps of another phase, whose energy needn't be a sharp boundary's and may depend on the cell.", "r²SCAN": 3.77, "PBEsol": 4.15, "RPBE": 3.37}, {"member": "(21-32) twin boundary", "note": "In our r²SCAN single points the ω phase lies about 15 meV an atom below hcp, so an ω-like core would be favoured. The grains are distorted even in their middles (an atom's neighbours lie up to 0.14 Å from their places), so the two boundaries interact. ", "r²SCAN": 3.42, "PBEsol": 3.8, "RPBE": 3.05}, {"member": "(30-31)[1-210] symmetric tilt boundary", "note": "In our r²SCAN single points the ω phase lies about 15 meV an atom below hcp, so an ω-like core would be favoured. The grains are distorted even in their middles (an atom's neighbours lie up to 0.13 Å from their places), so the two boundaries interact. ", "r²SCAN": 3.6, "PBEsol": 4.02, "RPBE": 3.26}, {"member": "(21-33) twin boundary", "note": "In our r²SCAN single points the ω phase lies about 15 meV an atom below hcp, so an ω-like core would be favoured. Few or none of the search's random starts led straight to this form, so a lower one may well exist. The grains are distorted even in their middles (an atom's neighbours lie up to 0.19 Å from their places), so the two boundaries interact. 60% of the cell's atoms fit neither grain, so this is a wide layer, perhaps of another phase, whose energy needn't be a sharp boundary's and may depend on the cell.", "r²SCAN": 3.47, "PBEsol": 3.86, "RPBE": 3.08}, {"member": "(30-32)[1-210] symmetric tilt boundary", "note": "In our r²SCAN single points the ω phase lies about 15 meV an atom below hcp, so an ω-like core would be favoured. The grains are distorted even in their middles (an atom's neighbours lie up to 0.15 Å from their places), so the two boundaries interact. ", "r²SCAN": 3.5, "PBEsol": 3.9, "RPBE": 3.17}, {"member": "(21-34) twin boundary", "note": "In our r²SCAN single points the ω phase lies about 15 meV an atom below hcp, so an ω-like core would be favoured. 53% of the cell's atoms fit neither grain, so this is a wide layer, perhaps of another phase, whose energy needn't be a sharp boundary's and may depend on the cell.", "r²SCAN": 3.43, "PBEsol": 3.92, "RPBE": 3.12}, {"member": "(22-41)[1-100] symmetric tilt boundary", "note": "In our r²SCAN single points the ω phase lies about 15 meV an atom below hcp, so an ω-like core would be favoured. With all its atoms free, the cleaved cell's thin grains or its second boundary changed, and r²SCAN's work of separation was 2.80 J/m². So the half of it around that boundary was held, which can leave the work a few per cent high. The grains are distorted even in their middles (an atom's neighbours lie up to 0.15 Å from their places), so the two boundaries interact. ", "r²SCAN": 3.47, "PBEsol": 3.79, "RPBE": 3.07}, {"member": "Σ13 (31-40)[0001] symmetric tilt boundary", "note": "In our r²SCAN single points the ω phase lies about 15 meV an atom below hcp, so an ω-like core would be favoured. Few or none of the search's random starts led straight to this form, so a lower one may well exist. With all its atoms free, the cleaved cell's thin grains or its second boundary changed, and r²SCAN's work of separation was 3.41 J/m². So the half of it around that boundary was held, which can leave the work a few per cent high. 53% of the cell's atoms fit neither grain, so this is a wide layer, perhaps of another phase, whose energy needn't be a sharp boundary's and may depend on the cell.", "r²SCAN": 3.64, "PBEsol": 4.2, "RPBE": 3.35}, {"member": "(31-41) twin boundary", "note": "In our r²SCAN single points the ω phase lies about 15 meV an atom below hcp, so an ω-like core would be favoured. With all its atoms free, the cleaved cell's thin grains or its second boundary changed, and r²SCAN's work of separation was 3.62 J/m². So the half of it around that boundary was held, which can leave the work a few per cent high. The grains are distorted even in their middles (an atom's neighbours lie up to 0.21 Å from their places), so the two boundaries interact. 63% of the cell's atoms fit neither grain, so this is a wide layer, perhaps of another phase, whose energy needn't be a sharp boundary's and may depend on the cell.", "r²SCAN": 3.65, "PBEsol": 3.92, "RPBE": 3.18}, {"member": "(30-34)[1-210] symmetric tilt boundary", "note": "In our r²SCAN single points the ω phase lies about 15 meV an atom below hcp, so an ω-like core would be favoured.", "r²SCAN": 3.25, "PBEsol": 3.67, "RPBE": 2.94}, {"member": "(31-42) twin boundary", "note": "In our r²SCAN single points the ω phase lies about 15 meV an atom below hcp, so an ω-like core would be favoured. The grains are distorted even in their middles (an atom's neighbours lie up to 0.25 Å from their places), so the two boundaries interact. 52% of the cell's atoms fit neither grain, so this is a wide layer, perhaps of another phase, whose energy needn't be a sharp boundary's and may depend on the cell.", "r²SCAN": 3.44, "PBEsol": 3.85, "RPBE": 3.08}, {"member": "(22-43)[1-100] symmetric tilt boundary", "note": "In our r²SCAN single points the ω phase lies about 15 meV an atom below hcp, so an ω-like core would be favoured. 63% of the cell's atoms fit neither grain, so this is a wide layer, perhaps of another phase, whose energy needn't be a sharp boundary's and may depend on the cell.", "r²SCAN": 3.6, "PBEsol": 3.92, "RPBE": 3.19}, {"member": "(31-43) twin boundary", "note": "In our r²SCAN single points the ω phase lies about 15 meV an atom below hcp, so an ω-like core would be favoured. The grains are distorted even in their middles (an atom's neighbours lie up to 0.16 Å from their places), so the two boundaries interact. 60% of the cell's atoms fit neither grain, so this is a wide layer, perhaps of another phase, whose energy needn't be a sharp boundary's and may depend on the cell.", "r²SCAN": 3.48, "PBEsol": 3.81, "RPBE": 3.06}, {"member": "(31-44) twin boundary", "note": "In our r²SCAN single points the ω phase lies about 15 meV an atom below hcp, so an ω-like core would be favoured. The grains are distorted even in their middles (an atom's neighbours lie up to 0.13 Å from their places), so the two boundaries interact. ", "r²SCAN": 3.33, "PBEsol": 3.72, "RPBE": 2.98}], "agreement": {"margin": 0.04, "all methods": {"on_each_member's_sign": {"agree": 24, "disagree": 0}, "on_each_pair's_order": {"agree": 204, "disagree": 5, "too_close_to_tell": 67}}, "PBEsol against r²SCAN": {"on_each_member's_sign": {"agree": 24, "disagree": 0}, "on_each_pair's_order": {"agree": 210, "disagree": 5, "too_close_to_tell": 61}, "mean_difference": 0.38, "mean_absolute_difference_as_percent_of_the_mean_size": 10.6, "mean_absolute_difference_in_changes_between_members_as_percent_of_their_mean_size": 33.1}, "RPBE against r²SCAN": {"on_each_member's_sign": {"agree": 24, "disagree": 0}, "on_each_pair's_order": {"agree": 213, "disagree": 2, "too_close_to_tell": 61}, "mean_difference": -0.378, "mean_absolute_difference_as_percent_of_the_mean_size": 10.6, "mean_absolute_difference_in_changes_between_members_as_percent_of_their_mean_size": 29.9}}}, {"quantity": "the excess volume, in Å³/Å²", "methods_and_checks": ["DFT at 0 K in the DFT code, on the lowest form that a search with potentials found, but for any that was set aside. r²SCAN relaxed it, and PBEsol and RPBE are single points, scaled to their own bulk volumes. The parted faces keep the boundary's repeat, with no larger reconstruction, and may keep part of the boundary. This sort missed its lab check, of clean boundaries in metals. The median of three of our higher-energy boundaries stood for a polycrystal. The energies were measured hot, and ours are at 0 K. Works of separation are unchecked."], "members": [{"member": "(10-11)[1-210] symmetric tilt boundary", "note": "In our r²SCAN single points the ω phase lies about 15 meV an atom below hcp, so an ω-like core would be favoured.", "r²SCAN": 0.09}, {"member": "(10-12)[1-210] symmetric tilt boundary", "note": "In our r²SCAN single points the ω phase lies about 15 meV an atom below hcp, so an ω-like core would be favoured.", "r²SCAN": -0.05}, {"member": "(11-21)[1-100] symmetric tilt boundary", "note": "In our r²SCAN single points the ω phase lies about 15 meV an atom below hcp, so an ω-like core would be favoured. Few or none of the search's random starts led straight to this form, so a lower one may well exist. The grains are distorted even in their middles (an atom's neighbours lie up to 0.14 Å from their places), so the two boundaries interact. ", "r²SCAN": -0.05}, {"member": "(11-22)[1-100] symmetric tilt boundary", "note": "In our r²SCAN single points the ω phase lies about 15 meV an atom below hcp, so an ω-like core would be favoured. With all its atoms free, the cleaved cell's thin grains or its second boundary changed, and r²SCAN's work of separation was 3.97 J/m². So the half of it around that boundary was held, which can leave the work a few per cent high. The grains are distorted even in their middles (an atom's neighbours lie up to 0.21 Å from their places), so the two boundaries interact. 82% of the cell's atoms fit neither grain, so this is a wide layer, perhaps of another phase, whose energy needn't be a sharp boundary's and may depend on the cell.", "r²SCAN": 0.06}, {"member": "(20-21)[1-210] symmetric tilt boundary", "note": "In our r²SCAN single points the ω phase lies about 15 meV an atom below hcp, so an ω-like core would be favoured.", "r²SCAN": -0.04}, {"member": "(11-23)[1-100] symmetric tilt boundary", "note": "In our r²SCAN single points the ω phase lies about 15 meV an atom below hcp, so an ω-like core would be favoured. With all its atoms free, the cleaved cell's thin grains or its second boundary changed, and r²SCAN's work of separation was 3.12 J/m². So the half of it around that boundary was held, which can leave the work a few per cent high. The grains are distorted even in their middles (an atom's neighbours lie up to 0.22 Å from their places), so the two boundaries interact. 60% of the cell's atoms fit neither grain, so this is a wide layer, perhaps of another phase, whose energy needn't be a sharp boundary's and may depend on the cell.", "r²SCAN": 0.2}, {"member": "(10-14)[1-210] symmetric tilt boundary", "note": "In our r²SCAN single points the ω phase lies about 15 meV an atom below hcp, so an ω-like core would be favoured. With all its atoms free, the cleaved cell's thin grains or its second boundary changed, and r²SCAN's work of separation was 3.15 J/m². So the half of it around that boundary was held, which can leave the work a few per cent high. The grains are distorted even in their middles (an atom's neighbours lie up to 0.14 Å from their places), so the two boundaries interact. ", "r²SCAN": 0.08}, {"member": "(20-23)[1-210] symmetric tilt boundary", "note": "In our r²SCAN single points the ω phase lies about 15 meV an atom below hcp, so an ω-like core would be favoured.", "r²SCAN": 0.05}, {"member": "Σ7 (21-30)[0001] symmetric tilt boundary", "note": "In our r²SCAN single points the ω phase lies about 15 meV an atom below hcp, so an ω-like core would be favoured. Few or none of the search's random starts led straight to this form, so a lower one may well exist. With all its atoms free, the cleaved cell's thin grains or its second boundary changed, and r²SCAN's work of separation was 3.14 J/m². So the half of it around that boundary was held, which can leave the work a few per cent high. The grains are distorted even in their middles (an atom's neighbours lie up to 0.18 Å from their places), so the two boundaries interact. 59% of the cell's atoms fit neither grain, so this is a wide layer, perhaps of another phase, whose energy needn't be a sharp boundary's and may depend on the cell.", "r²SCAN": -0.04}, {"member": "(21-31) twin boundary", "note": "In our r²SCAN single points the ω phase lies about 15 meV an atom below hcp, so an ω-like core would be favoured. The grains are distorted even in their middles (an atom's neighbours lie up to 0.22 Å from their places), so the two boundaries interact. 53% of the cell's atoms fit neither grain, so this is a wide layer, perhaps of another phase, whose energy needn't be a sharp boundary's and may depend on the cell.", "r²SCAN": 0.03}, {"member": "(11-24)[1-100] symmetric tilt boundary", "note": "In our r²SCAN single points the ω phase lies about 15 meV an atom below hcp, so an ω-like core would be favoured. With all its atoms free, the cleaved cell's thin grains or its second boundary changed, and r²SCAN's work of separation was 3.32 J/m². So the half of it around that boundary was held, which can leave the work a few per cent high. The grains are distorted even in their middles (an atom's neighbours lie up to 0.14 Å from their places), so the two boundaries interact. 62% of the cell's atoms fit neither grain, so this is a wide layer, perhaps of another phase, whose energy needn't be a sharp boundary's and may depend on the cell.", "r²SCAN": 0.16}, {"member": "(21-32) twin boundary", "note": "In our r²SCAN single points the ω phase lies about 15 meV an atom below hcp, so an ω-like core would be favoured. The grains are distorted even in their middles (an atom's neighbours lie up to 0.14 Å from their places), so the two boundaries interact. ", "r²SCAN": 0.04}, {"member": "(30-31)[1-210] symmetric tilt boundary", "note": "In our r²SCAN single points the ω phase lies about 15 meV an atom below hcp, so an ω-like core would be favoured. The grains are distorted even in their middles (an atom's neighbours lie up to 0.13 Å from their places), so the two boundaries interact. ", "r²SCAN": 0.16}, {"member": "(21-33) twin boundary", "note": "In our r²SCAN single points the ω phase lies about 15 meV an atom below hcp, so an ω-like core would be favoured. Few or none of the search's random starts led straight to this form, so a lower one may well exist. The grains are distorted even in their middles (an atom's neighbours lie up to 0.19 Å from their places), so the two boundaries interact. 60% of the cell's atoms fit neither grain, so this is a wide layer, perhaps of another phase, whose energy needn't be a sharp boundary's and may depend on the cell.", "r²SCAN": 0.04}, {"member": "(30-32)[1-210] symmetric tilt boundary", "note": "In our r²SCAN single points the ω phase lies about 15 meV an atom below hcp, so an ω-like core would be favoured. The grains are distorted even in their middles (an atom's neighbours lie up to 0.15 Å from their places), so the two boundaries interact. ", "r²SCAN": -0.02}, {"member": "(21-34) twin boundary", "note": "In our r²SCAN single points the ω phase lies about 15 meV an atom below hcp, so an ω-like core would be favoured. 53% of the cell's atoms fit neither grain, so this is a wide layer, perhaps of another phase, whose energy needn't be a sharp boundary's and may depend on the cell.", "r²SCAN": 0.07}, {"member": "(22-41)[1-100] symmetric tilt boundary", "note": "In our r²SCAN single points the ω phase lies about 15 meV an atom below hcp, so an ω-like core would be favoured. With all its atoms free, the cleaved cell's thin grains or its second boundary changed, and r²SCAN's work of separation was 2.80 J/m². So the half of it around that boundary was held, which can leave the work a few per cent high. The grains are distorted even in their middles (an atom's neighbours lie up to 0.15 Å from their places), so the two boundaries interact. ", "r²SCAN": 0.09}, {"member": "Σ13 (31-40)[0001] symmetric tilt boundary", "note": "In our r²SCAN single points the ω phase lies about 15 meV an atom below hcp, so an ω-like core would be favoured. Few or none of the search's random starts led straight to this form, so a lower one may well exist. With all its atoms free, the cleaved cell's thin grains or its second boundary changed, and r²SCAN's work of separation was 3.41 J/m². So the half of it around that boundary was held, which can leave the work a few per cent high. 53% of the cell's atoms fit neither grain, so this is a wide layer, perhaps of another phase, whose energy needn't be a sharp boundary's and may depend on the cell.", "r²SCAN": 0.05}, {"member": "(31-41) twin boundary", "note": "In our r²SCAN single points the ω phase lies about 15 meV an atom below hcp, so an ω-like core would be favoured. With all its atoms free, the cleaved cell's thin grains or its second boundary changed, and r²SCAN's work of separation was 3.62 J/m². So the half of it around that boundary was held, which can leave the work a few per cent high. The grains are distorted even in their middles (an atom's neighbours lie up to 0.21 Å from their places), so the two boundaries interact. 63% of the cell's atoms fit neither grain, so this is a wide layer, perhaps of another phase, whose energy needn't be a sharp boundary's and may depend on the cell.", "r²SCAN": 0.1}, {"member": "(30-34)[1-210] symmetric tilt boundary", "note": "In our r²SCAN single points the ω phase lies about 15 meV an atom below hcp, so an ω-like core would be favoured.", "r²SCAN": 0.06}, {"member": "(31-42) twin boundary", "note": "In our r²SCAN single points the ω phase lies about 15 meV an atom below hcp, so an ω-like core would be favoured. The grains are distorted even in their middles (an atom's neighbours lie up to 0.25 Å from their places), so the two boundaries interact. 52% of the cell's atoms fit neither grain, so this is a wide layer, perhaps of another phase, whose energy needn't be a sharp boundary's and may depend on the cell.", "r²SCAN": 0.12}, {"member": "(22-43)[1-100] symmetric tilt boundary", "note": "In our r²SCAN single points the ω phase lies about 15 meV an atom below hcp, so an ω-like core would be favoured. 63% of the cell's atoms fit neither grain, so this is a wide layer, perhaps of another phase, whose energy needn't be a sharp boundary's and may depend on the cell.", "r²SCAN": 0.15}, {"member": "(31-43) twin boundary", "note": "In our r²SCAN single points the ω phase lies about 15 meV an atom below hcp, so an ω-like core would be favoured. The grains are distorted even in their middles (an atom's neighbours lie up to 0.16 Å from their places), so the two boundaries interact. 60% of the cell's atoms fit neither grain, so this is a wide layer, perhaps of another phase, whose energy needn't be a sharp boundary's and may depend on the cell.", "r²SCAN": 0.17}, {"member": "(31-44) twin boundary", "note": "In our r²SCAN single points the ω phase lies about 15 meV an atom below hcp, so an ω-like core would be favoured. The grains are distorted even in their middles (an atom's neighbours lie up to 0.13 Å from their places), so the two boundaries interact. ", "r²SCAN": 0.07}]}]}